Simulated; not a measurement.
{"formula": "Tl3AsSe3", "space_group": "R3m", "property": "the elastic constants, and the bulk, shear and Young's moduli, in a hybrid", "method": {"name": "small strains in a hybrid, starting from the crystal as relaxed in PBE0", "program": "dft", "run_in": "PBE0", "as_run": ["The DFT code strained the relaxed crystal in PBE0. Its stresses are corrected for a coarse k-mesh by runs of r²SCAN."], "in_general": "The crystal is strained slightly along each independent direction, in the hybrid that relaxed it and its own magnetic order. Each cell's atoms are relaxed on a coarse k-mesh, and r²SCAN's change of stress on a fine one corrects for that, except in a magnetic or correlated insulator, or where a strain nearly closes r²SCAN's gap. The moduli are Hill's means at 0 K. The DFT code relaxes the crystal and each strained cell's atoms, and gives the stresses. Our own scripts combine them and fit the constants."}, "notes": ["The DFT code strained the relaxed crystal in PBE0. Its stresses are corrected for a coarse k-mesh by runs of r²SCAN."], "structure": {"cell": {"a": 10.152, "c": 7.235}, "sites": [["Tl", "9b", 0.1334, 0.8666, 0], ["As", "3a", 0, 0, 0.5816], ["Se", "9b", 0.1228, 0.8772, 0.4393]], "relaxed_in": "PBE0", "starting_structure": "a calculated one from the Materials Project"}, "values": {"bulk_modulus_in_GPa": 14, "shear_modulus_in_GPa": 4, "Young's_modulus_in_GPa": 11}, "notes_on_the_results": {"notes": ["Elastic constants in GPa (atoms relaxed under strains of about 1%, x along a and y in the plane of a and b): C₁₁ = 20.2, C₁₂ = 11.2, C₁₃ = 11.8, C₃₃ = 19.0, C₄₄ = 4.6, C₁₄ = 1.7.", "A polycrystal, by Hill's mean: bulk modulus 14.3 GPa, shear modulus 4.1 GPa, Young's modulus 11.2 GPa, Poisson's ratio 0.37.", "Held at the hybrid's lattice and not its own, and with its atoms relaxed, r²SCAN gives a bulk modulus of 15.7 GPa and a shear modulus of 4.2 GPa."]}, "run_times": {"this_calculation": ["r²SCAN relaxation in a fixed cell for the elastic constants (7 atoms, 100 k-points, 4 steps): 28 s on 4 vCPUs (AMD EPYC).", "r²SCAN relaxation in a fixed cell for the elastic constants, 4 runs (7 atoms, 100 k-points): from 29 s (5 steps) to 60 s (9 steps) on 16 vCPUs, summing to 3.0 min.", "PBE0 relaxation in a fixed cell for the elastic constants, 4 runs (7 atoms, 3×3×3 k-mesh): from 1.7 min (5 steps) to 5.5 min (10 steps) on 16 vCPUs, summing to 12 min.", "r²SCAN single point for the elastic constants, 8 runs (7 atoms): from 9 s (3×3×3 k-mesh) to 26 s (100 k-points) on 4 vCPUs, summing to 2.0 min.", "Together these used 4.0 vCPU-hours."]}}